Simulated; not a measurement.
{"formula": "Sc3Co2Ni", "space_group": "P4/mmm", "property": "a calculation that gave no result", "of": {"calculation": "a search for hops in a learned potential", "settings": {"ion": "Sc", "by": "vacancy"}}, "method": {"name": "a search for hops in a learned potential, for the crystal as relaxed in r²SCAN", "program": "UPET 0.3.1, and the DFT code"}, "notes": ["The remaining notes are on the crystal's structure and ground state.", "r²SCAN can give a metal moments that are too large, or that the real one lacks, and can choose the wrong order."], "structure": {"cell": {"a": 3.153, "c": 9.383}, "sites": [["Sc", "1a", 0, 0, 0], ["Sc", "2g", 0, 0, 0.3309], ["Co", "2h", 0.5, 0.5, 0.1698], ["Ni", "1d", 0.5, 0.5, 0.5]], "relaxed_in": "r²SCAN", "starting_structure": "a calculated one from the Alexandria database"}, "ground_state": {"method": "r²SCAN", "program": "dft", "energy_above_hull_meV_per_atom": 0, "magnetic_order": "ferromagnetic"}, "notes_on_the_results": {"notes": ["No barrier is given for Sc by vacancies, since the lowest path that was found between Sc's own sites needs a hop of 3.15 Å, while Co's lie 2.69 Å from them, so that a cycle of jumps through those, which isn't tried, may be lower. So DFT had no sound path to calculate. The search ran in the learned potential PET-OMat, in a supercell of 48 atoms that repeats every 8.9 Å, with the crystal's lattice held. The vacancy and its saddles were then relaxed again in a cell of 192 atoms (15.7 Å), whose energies are given. The vacancy is lowest at Sc2. It is 0.24 eV higher at Sc1. Energies are counted from the vacancy's lowest form. The vacancy's lowest hops are one from Sc2 to Sc2, of 3.17 Å along c, with its saddle at 0.74 eV (0.93 in the smaller cell); one from Sc2 to Sc2, of 3.15 Å along a, at 0.75 eV; one from Sc2 to Sc1, of 3.10 Å along c, at 0.91 eV; one from Sc1 to Sc1, of 3.15 Å along a, at 1.09 eV. Of 8 candidate hops, 4 were followed to a saddle. The search dropped 4 of the 8 beforehand, for lying over about 5 eV halfway or for sliding to another resting place. As the potential relaxes them, without DFT, the hops that it followed to a saddle cross the crystal in the ab plane at 0.75 eV, which fails a check and may be far off. That figure doesn't count as a value. Every barrier, place, length and energy here, but the perfect crystal's, comes from structures that the learned potential relaxed and DFT didn't. Within one search, any second potential only recalculates the energies, with no atom moved, and its figures aren't given here."]}, "run_times": {"this_calculation": ["The learned potential PET-OMat, relaxations and nudged elastic bands for a vacancy's hops, then single points of the smaller cell in MACE-MPA-0 (47 atoms, at least 4 paths, minima and saddles relaxed again with 191 atoms): 91 s on 16 vCPUs (AMD EPYC)."]}}